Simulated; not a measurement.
{"material": "amorphous Al₆₈Ti₂₂Si₁₀ oxide", "family": "silicate glasses and oxynitrides", "design": {"base": "Al", "second": "Ti", "second_percent": 22, "third": "Si", "third_percent": 10, "fourth": null, "fourth_percent": 0, "nitrogen": 0}, "nominal_atomic_percent": {"Al": 25.56, "O": 62.41, "Si": 3.76, "Ti": 8.27}, "method": "One cell of this glass, which learned potentials quenched from the melt and DFT then relaxed. One cell's values scatter about the glass's. Springs kept the hot anions from pairing. So fast a quench leaves more disorder than a real glass has, and the composition may really crystallise or unmix. VASP then calculated the cells in r²SCAN+rVV10 at one k-point, without spin. A cell counts as relaxed if no force is over 0.15 eV/Å. A learned potential proposes how the ions follow a strain or a field, and directions in which it slides are pinned. That can leave one cell's modulus a fifth too high. The moduli are Voigt's averages, an upper bound. Neighbours are counted within 1.32 times the cation's usual distance to its three nearest anions, and their means are over the cations. The mean bond length averages each kind of bond's median. The formation energy is from the elements' crystals and molecules, whose runs had their own cutoff and k-meshes, with no correction. The electrons' responses are plain r²SCAN's. The spectrum is of independent electrons on a finer mesh, with the empty bands raised by HSE06's shift. Tauc's line is fitted where α is 30,000 to 200,000 per cm, and no gap is given where it ends well below the cells' lowest transitions. The index is at 633 nm, from ε∞ in a finite field, with that spectrum's dispersion.", "check_against_measurements": {"summary": "Against measurements on dense films and bulk glasses of oxides and oxynitrides, this method's mean error, and its root-mean-square error in a change, were: density 1% low and 5% (45 cases); Young's modulus 18% low and 21% (29 cases); index 1% high and 3% (34 cases); dielectric constant κ 3% low and 37% (76 cases); Tauc gap 13% low and 23% (31 cases, and 1 with no value). Over amorphous materials of all sorts, they were 1% high and 2% for 50 bond lengths, and 1% high and 13% for 53 coordination numbers. No formation energy or thermal conductivity was compared.", "properties": {"density": {"bar": "met", "least_change_taken_as_resolved": "12%"}, "Young's modulus": {"bar": "missed, with an error in a change of 21% (23% among films), against a bar of 11% and 64% for predicting no change", "least_change_taken_as_resolved": "26%"}, "refractive index": {"bar": "missed, with an error in a change of 4.1% among films, against a bar of 3.5% and 19% for predicting no change", "least_change_taken_as_resolved": "7%"}, "dielectric constant κ": {"bar": "missed, with an error in a change of 37% (45% among films), against a bar of 15% and 90% for predicting no change", "least_change_taken_as_resolved": "57%"}, "Tauc gap": {"bar": "missed, with an error in a change of 23%, against a bar of 9% and 39% for predicting no change", "least_change_taken_as_resolved": "26%"}, "mean bond length": {"bar": "missed, with an error in a change of 2.7% among films, against a bar of 2% and 22% for predicting no change", "least_change_taken_as_resolved": "4%"}, "mean coordination number": {"bar": "missed, with an error in a change of 13% (15% among films), against a bar of 10% and 69% for predicting no change", "least_change_taken_as_resolved": "17%"}}}, "atoms_in_the_cell": {"Al": 26, "O": 63, "Si": 3, "Ti": 9}, "density_g_per_cm3": 3.374, "youngs_modulus_gpa": 150.079, "mean_coordination": 4.816, "mean_bond_length_angstrom": 1.842, "formation_energy_ev_per_atom": -3.204, "static_dielectric_constant": 11.52, "refractive_index": 1.858, "tauc_gap_ev": 4.403, "bulk_modulus_gpa": 118.95, "shear_modulus_gpa": 58.183, "electronic_dielectric_constant": 3.348, "hse06_gap_between_levels_at_gamma_ev": 4.329, "failures": [], "structure_from_the_learned_potential": {"cubic_cell_side_angstrom": 10.29, "positions_angstrom": {"Al": [[0.277, 7.311, 7.969], [4.845, 2.499, 8.669], [6.778, 0.64, 9.649], [0.263, 5.097, 2.343], [8.823, 7.205, 4.233], [6.466, 4.842, 9.025], [0.822, 0.313, 7.792], [7.789, 8.01, 6.912], [3.716, 2.245, 2.691], [8.815, 3.65, 3.895], [6.629, 9.042, 1.116], [8.079, 6.014, 1.545], [6.809, 9.142, 3.809], [2.931, 5.118, 0.636], [8.971, 5.143, 6.61], [6.027, 0.63, 6.307], [4.672, 7.181, 9.575], [2.04, 9.733, 3.186], [4.157, 10.278, 9.371], [6.074, 5.781, 4.099], [0.735, 1.953, 2.165], [0.174, 4.996, 9.512], [1.938, 2.384, 9.974], [3.031, 5.313, 3.52], [7.061, 1.534, 3.034], [9.269, 9.242, 9.39]], "O": [[9.787, 3.824, 5.692], [2.407, 8.943, 4.728], [6.17, 7.408, 6.933], [7.485, 4.541, 4.89], [4.502, 8.612, 8.515], [7.57, 10.206, 2.273], [9.505, 3.496, 9.066], [4.314, 4.345, 1.393], [7.6, 9.411, 9.916], [5.457, 2.189, 2.386], [3.264, 3.591, 3.841], [10.196, 0.805, 6.291], [3.508, 1.719, 9.406], [9.12, 5.601, 3.298], [2.017, 6.18, 4.616], [4.902, 3.543, 7.302], [2.709, 9.616, 10.068], [6.503, 0.47, 4.496], [8.609, 9.206, 4.394], [5.432, 0.038, 0.34], [0.925, 7.72, 6.433], [9.734, 5.456, 0.842], [1.049, 6.756, 9.514], [0.259, 1.878, 0.454], [10.151, 5.544, 7.83], [7.841, 1.825, 0.018], [7.509, 9.778, 6.688], [1.822, 4.187, 9.913], [4.397, 6.451, 3.348], [5.383, 8.952, 2.73], [7.23, 2.045, 6.38], [1.256, 2.036, 8.248], [7.269, 5.18, 0.215], [5.089, 4.659, 5.164], [2.485, 10.285, 7.137], [9.465, 0.668, 8.77], [5.034, 5.75, 8.816], [7.434, 4.709, 7.516], [5.632, 0.899, 8.242], [2.494, 8.491, 2.046], [5.582, 7.654, 0.675], [0.691, 9.035, 8.665], [7.667, 3.167, 2.448], [2.382, 2.226, 1.52], [3.277, 6.869, 0.351], [3.561, 7.276, 6.394], [6.575, 5.407, 2.456], [8.62, 1.813, 4.137], [6.933, 7.369, 4.256], [8.006, 7.814, 1.811], [8.867, 7.886, 8.284], [8.745, 6.786, 5.944], [1.961, 5.396, 2.115], [5.868, 3.317, 9.767], [4.56, 1.695, 5.775], [0.115, 3.412, 2.925], [2.291, 4.174, 6.71], [3.176, 0.74, 3.547], [10.185, 8.98, 0.686], [0.519, 0.297, 2.805], [10.248, 7.858, 3.236], [4.824, 9.545, 6.077], [2.107, 2.049, 5.546]], "Si": [[9.293, 2.044, 9.68], [4.774, 8.16, 6.936], [2.185, 7.482, 5.528]], "Ti": [[6.156, 3.869, 1.407], [1.637, 8.289, 0.146], [0.951, 2.956, 6.607], [8.621, 0.572, 5.476], [6.506, 3.712, 6.242], [4.242, 7.75, 2.061], [3.638, 3.414, 5.747], [3.193, 0.374, 5.577], [9.416, 9.145, 2.386]]}}, "structure_relaxed_by_dft": {"cubic_cell_side_angstrom": 10.306, "positions_angstrom": {"Al": [[0.287, 7.326, 7.999], [4.862, 2.507, 8.679], [6.788, 0.643, 9.653], [0.261, 5.101, 2.347], [8.83, 7.207, 4.242], [6.48, 4.858, 9.034], [0.831, 0.312, 7.79], [7.813, 8.029, 6.929], [3.713, 2.242, 2.711], [8.829, 3.648, 3.901], [6.636, 9.058, 1.113], [8.094, 6.011, 1.552], [6.809, 9.144, 3.825], [2.932, 5.127, 0.635], [8.992, 5.156, 6.635], [6.042, 0.643, 6.314], [4.672, 7.189, 9.594], [2.029, 9.741, 3.201], [4.161, 10.297, 9.38], [6.074, 5.785, 4.093], [0.733, 1.948, 2.164], [0.171, 4.996, 9.538], [1.947, 2.386, 9.992], [3.031, 5.321, 3.524], [7.07, 1.54, 3.044], [9.286, 9.272, 9.404]], "O": [[9.806, 3.844, 5.707], [2.395, 8.964, 4.749], [6.193, 7.439, 6.951], [7.489, 4.538, 4.882], [4.501, 8.623, 8.533], [7.577, 10.215, 2.281], [9.52, 3.504, 9.083], [4.327, 4.346, 1.357], [7.615, 9.43, 9.931], [5.458, 2.207, 2.43], [3.279, 3.601, 3.852], [10.216, 0.748, 6.283], [3.519, 1.73, 9.416], [9.128, 5.607, 3.299], [2.027, 6.196, 4.621], [4.909, 3.545, 7.306], [2.723, 9.633, 10.098], [6.526, 0.466, 4.51], [8.615, 9.201, 4.388], [5.444, 0.04, 0.332], [0.936, 7.72, 6.462], [9.745, 5.457, 0.846], [1.042, 6.776, 9.555], [0.269, 1.878, 0.449], [10.162, 5.563, 7.863], [7.866, 1.807, 0.023], [7.53, 9.8, 6.694], [1.818, 4.194, 9.934], [4.404, 6.448, 3.323], [5.391, 8.958, 2.738], [7.226, 2.065, 6.38], [1.264, 2.037, 8.258], [7.27, 5.212, 0.21], [5.097, 4.679, 5.175], [2.509, 0.006, 7.165], [9.487, 0.672, 8.772], [5.043, 5.762, 8.824], [7.449, 4.723, 7.526], [5.641, 0.903, 8.244], [2.477, 8.497, 2.061], [5.574, 7.684, 0.677], [0.702, 9.058, 8.682], [7.687, 3.161, 2.439], [2.387, 2.226, 1.526], [3.278, 6.879, 0.353], [3.582, 7.298, 6.39], [6.594, 5.398, 2.456], [8.628, 1.816, 4.154], [6.943, 7.365, 4.249], [8.015, 7.823, 1.803], [8.891, 7.908, 8.3], [8.754, 6.794, 5.957], [1.963, 5.398, 2.116], [5.909, 3.316, 9.764], [4.561, 1.697, 5.765], [0.114, 3.414, 2.926], [2.304, 4.194, 6.739], [3.164, 0.737, 3.567], [10.195, 9.011, 0.682], [0.517, 0.293, 2.805], [10.251, 7.868, 3.237], [4.836, 9.573, 6.09], [2.104, 2.065, 5.572]], "Si": [[9.313, 2.046, 9.693], [4.789, 8.184, 6.952], [2.192, 7.496, 5.544]], "Ti": [[6.164, 3.878, 1.402], [1.635, 8.309, 0.149], [0.969, 2.99, 6.634], [8.639, 0.552, 5.472], [6.516, 3.737, 6.241], [4.235, 7.772, 2.06], [3.654, 3.42, 5.764], [3.199, 0.377, 5.589], [9.41, 9.148, 2.376]]}}, "run_times": ["melt and quench on the learned potential PET-MAD-S 1.6 (with VASP's single points, to correct its pressure), 6 runs (101 to 104 atoms): 3,014 to 10,109 s each on 4 vCPUs (AMD EPYC, Intel Xeon).", "r²SCAN+rVV10 relaxation in VASP, 6 runs (101 to 104 atoms): 365 to 1,616 s each on 16 vCPUs (AMD EPYC).", "r²SCAN response to a field in VASP, 4 runs (101 atoms): 551 to 1,311 s each on 16 vCPUs (AMD EPYC, Intel Xeon).", "r²SCAN+rVV10 force constants in VASP, 4 runs (101 atoms): 453 to 681 s each on 16 vCPUs (AMD EPYC).", "r²SCAN+rVV10 elastic constants in VASP, 6 runs (101 to 104 atoms): 713 to 1,171 s each on 16 vCPUs (AMD EPYC, Intel Xeon).", "HSE06 levels in VASP, 4 runs (101 atoms): 119 to 214 s each on 16 vCPUs (AMD EPYC, Intel Xeon).", "r²SCAN optical spectrum in VASP, 4 runs (101 atoms): 401 to 751 s each on 16 vCPUs (AMD EPYC, Intel Xeon)."]}